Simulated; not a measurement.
{"material": "amorphous Si₆₁Y₃₉ oxide", "nominal_atomic_percent": {"O": 64.35, "Si": 21.75, "Y": 13.9}, "how_its_cells_were_made": "The learned potential PET-MAD-S 1.6 cooled 6 melts of about 101 atoms (starting temperature 3900 to 4200 K) at 86 to 92 K/ps, with its pressure corrected to DFT's, to 45% of their starting temperature, and then to 300 K in a few ps. VASP, in r²SCAN+rVV10 without spin, then relaxed each glass's atoms and volume at 0 K. Springs kept the hot anions from pairing. So fast a quench leaves more disorder than a real glass has, and the composition may really crystallise or unmix.", "cell": "Number 3 of 6. One cell's values scatter about the glass's.", "atoms_in_the_cell": {"O": 65, "Si": 22, "Y": 14}, "structure": {"method": "A learned potential's quench, last relaxed in r²SCAN+rVV10 by our DFT code.", "cubic_cell_side_angstrom": 11.225, "positions_angstrom": {"O": [[2.59, 3.76, 0.68], [2.95, 2.92, 9.23], [9.7, 0.64, 4.94], [4.94, 8.52, 4.77], [1.2, 7.35, 6.09], [4.44, 3.87, 3.91], [4.27, 5.63, 5.76], [10.81, 2.89, 3.64], [5.8, 0.07, 0.29], [8.0, 0.97, 7.18], [0.87, 4.4, 10.16], [7.51, 9.26, 11.01], [8.46, 0.88, 2.84], [6.1, 10.55, 3.4], [0.67, 1.54, 5.71], [3.67, 1.67, 5.3], [7.96, 7.69, 4.38], [10.45, 8.92, 6.79], [6.74, 10.98, 9.12], [2.18, 2.31, 2.56], [3.21, 0.37, 7.69], [7.42, 9.72, 6.85], [8.94, 5.48, 5.38], [3.39, 8.88, 7.94], [10.32, 2.12, 0.69], [3.46, 10.44, 9.97], [3.45, 10.43, 3.41], [2.34, 5.84, 7.86], [7.91, 6.65, 9.1], [0.94, 9.98, 5.3], [6.49, 5.51, 4.33], [9.05, 9.79, 3.51], [4.42, 1.61, 2.73], [6.25, 1.93, 4.47], [5.11, 3.24, 1.13], [5.2, 7.11, 0.28], [6.26, 4.73, 7.91], [3.4, 1.37, 0.39], [9.09, 4.54, 7.85], [0.39, 7.48, 1.57], [6.97, 5.03, 11.21], [9.62, 3.0, 5.99], [5.36, 7.12, 8.49], [8.94, 2.92, 9.85], [11.06, 6.59, 8.34], [10.66, 7.91, 4.27], [9.39, 10.45, 8.59], [1.1, 10.24, 8.5], [1.74, 9.72, 1.13], [9.79, 7.18, 10.84], [1.34, 8.05, 10.31], [6.1, 2.77, 9.97], [10.32, 5.16, 1.08], [11.21, 0.11, 2.81], [8.35, 0.54, 11.08], [4.41, 6.23, 2.91], [3.61, 5.17, 9.94], [5.05, 2.18, 7.48], [2.86, 7.3, 0.95], [9.1, 7.41, 2.11], [0.15, 4.93, 6.42], [4.75, 8.74, 2.14], [5.27, 10.99, 6.21], [7.63, 2.74, 0.88], [6.99, 6.88, 6.58]], "Si": [[4.35, 7.23, 1.64], [9.79, 4.57, 6.41], [4.72, 2.32, 4.17], [7.93, 10.77, 7.97], [2.71, 10.21, 8.54], [1.52, 8.22, 0.69], [4.81, 9.57, 3.6], [6.71, 6.28, 8.1], [4.85, 5.41, 4.29], [7.59, 6.34, 5.17], [8.91, 2.07, 0.01], [6.37, 3.59, 0.14], [7.13, 10.75, 10.72], [3.48, 2.55, 1.51], [9.25, 8.19, 3.56], [0.93, 6.18, 7.19], [0.23, 8.53, 5.57], [2.45, 4.07, 10.28], [4.34, 0.98, 6.65], [10.26, 6.76, 1.13], [10.56, 2.14, 4.99], [9.73, 0.05, 3.32]], "Y": [[0.39, 3.39, 1.7], [7.49, 2.91, 8.19], [7.3, 0.07, 5.12], [10.07, 5.05, 9.79], [1.77, 0.49, 3.94], [10.67, 8.57, 9.09], [7.37, 7.14, 11.15], [5.34, 8.72, 6.8], [4.05, 4.47, 7.68], [3.65, 10.55, 1.01], [11.0, 11.07, 6.94], [6.54, 1.22, 2.12], [3.46, 7.25, 9.69], [4.41, 1.34, 9.67]]}}, "density": {"method": "The volume that VASP's r²SCAN+rVV10 gave after the learned potential's quench.", "known_error": "It was 4% from the measured density (root mean square) in 45 oxide glasses and dense films.", "g_per_cm3": 3.41}, "thermal_conductivity": {"method": "Calculated by the harmonic theory of Allen and Feldman, in r²SCAN+rVV10 without spin, by our plane-wave PAW DFT code. That relaxed the cell's atoms again at its volume, to 0.003 eV/Å, and found its force constants by perturbation theory, at 500 eV and Γ. They were interpolated to 4×4×4 wavevectors, with the long-ranged forces of the Born charges. A mode's diffusivity sums its couplings to the others by the heat flux, and we gave that sum's delta function a Gaussian's standard deviation of 1.3 meV, which is four spacings of the lower half of the modes. The modes have Bose–Einstein statistics, and the structure is frozen at every temperature. Anharmonicity, the long free paths of sound waves, any electrons' heat and a film's interfaces are left out.", "known_error": "It usually reads low, and it failed its check on films. For about 55 bulk oxide glasses at room temperature, it gave a median 0.8 of the measured value, and 0.65 to 1.1 for eight in ten. About a quarter of those were measured as diffusivities, which we multiplied by our own heat capacities. For 19 oxide and nitride films the median was 0.8 too, but that range was 0.5 to 1.6, and it predicted the changes between one laboratory's films no better than assuming none. In–Zn and In–Ga–Zn oxides read 0.45 to 0.75, and no oxide of Hf or Zr could be checked. Other temperatures are nearly unchecked, and the cold values can be much lower still, as Si₃N₄'s was at 100 K.", "at_300_k_w_per_m_k": 0.728, "along_x_y_and_z_at_300_k_w_per_m_k": [0.661, 0.788, 0.736], "by_temperature_w_per_m_k": {"100 K": 0.415, "150 K": 0.543, "200 K": 0.626, "250 K": 0.685, "300 K": 0.728, "400 K": 0.789, "500 K": 0.826, "600 K": 0.851}}, "dielectric_response": {"method": "Perturbation theory in r²SCAN+rVV10 by our DFT code, on a shifted 2×2×2 mesh, with the ions' part from the harmonic modes at Γ. One soft mode can dominate that part in a cell.", "known_error": "These weren't themselves checked against measurements. In 356 oxide cells both constants were a median 2% above those of a method in VASP, whose static constant erred by about 25% against measured oxides. That one was 1.6 to 1.8 times too high for five of nine films with much La or Zr, and only 0.4 to 0.6 of the four highest measured constants, those of Nb₂O₅, SrTa₂O₆, LaLuO₃ and a bismuth borate.", "electronic_dielectric_constant": 2.78, "static_dielectric_constant": 8.49, "mean_born_charges_e": {"O": -1.87, "Si": 3.24, "Y": 3.6}}, "run_times": ["r²SCAN+rVV10 relaxation, perturbation theory with a field and Allen–Feldman sums in our DFT code (101 atoms): 496 s on 16 vCPUs (AMD EPYC)."]}